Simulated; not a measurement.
{"formula": "CePuMn2As2O2", "space_group": "P4mm", "property": "magnetic ground state among collinear orders", "method": {"name": "r²SCAN", "program": "dft", "known_error": "On compounds of Ce, Yb and the actinides in our tests, it told rightly whether a magnet has a net moment or is an antiferromagnet in 29 of 41, and gave moments to 30 of 43 that have no magnetic order."}, "notes": ["The moments are spins alone, and a site's is that within a sphere whose radius is about 0.4 of its atom's shortest bond.", "Moments that are too large can reverse the polarisation's sign, as they do in iron.", "r²SCAN leaves the 4f electron of trivalent Ce at the Fermi level, which can make an insulator a metal. A partly filled 4f shell has several states in r²SCAN, and a calculation can end in one that is up to 0.1 eV per atom above the lowest.", "A partly filled 5f shell has several states in r²SCAN, and a calculation can end in one that is up to 0.1 eV per atom above the lowest, with another gap and another ranking of the magnetic orders. In our tests, r²SCAN's volumes for metals with moments on plutonium ran from 6% too small to 10% too large.", "The moments on plutonium are the spins alone, without the orbital moment, which opposes the spin and is usually as large or larger. The real moments on plutonium, and their order, may be quite different, and in many such metals they vanish. With five 5f electrons plutonium's real moment is about 1 μB at most, and with six it is zero, so a larger spin here doesn't mean a larger real moment.", "In our tests r²SCAN made most magnetic metals' net moments too large, a few by over half. A weak moment can be several times too large, and even a large one may not be real.", "The moment on Ce is the spin alone, without the orbital moment, which opposes the spin and is usually larger."], "caution": "Some of these results are doubtful; see the notes after them.", "structure": {"cell": {"a": 4.044, "c": 8.906}, "sites": [["Ce", "1a", 0, 0, 0], ["Pu", "1b", 0.5, 0.5, 0.268], ["Mn", "2c", 0.5, 0, 0.6324], ["As", "1a", 0, 0, 0.4613], ["As", "1b", 0.5, 0.5, 0.8037], ["O", "2c", 0.5, 0, 0.1358]], "relaxed_in": "r²SCAN", "starting_structure": "a calculated one from the Open Quantum Materials Database"}, "values": {"magnetic_order": "ferrimagnetic", "kind_of_order_is_decided_in_this_method": false, "net_moment_μB_per_formula_unit": 4.04, "magnetisation_T": 0.32, "site_moments_μB": {"Ce": -0.87, "Pu": 4.34, "Mn": [3.84, -3.84]}, "list_of_orders_from_another_structure_or_filling": [{"order": "spins opposed in all of the Mn–Mn pairs at 2.82 Å, half of the Mn–Pu pairs at 3.74 Å, half at 5.97 Å and none of the Ce–Pu pairs at 3.71 Å", "energy_meV_per_magnetic_atom": -197}, {"order": "the ground state's order (spins opposed in all of the Mn–Mn pairs at 2.82 Å, half of the Mn–Pu pairs at 3.74 Å, half at 5.97 Å and all of the Ce–Pu pairs at 3.71 Å)", "energy_meV_per_magnetic_atom": -191}, {"order": "spins opposed in half of the Mn–Mn pairs at 2.82 Å, half of the Mn–Pu pairs at 3.74 Å, half at 5.97 Å and half of the Ce–Pu pairs at 3.71 Å (0.7 μB on Ce)", "energy_meV_per_magnetic_atom": -112}, {"order": "parallel spins (0.6 μB on Ce)", "energy_meV_per_magnetic_atom": 0}, {"order": "Ce and Pu opposed to Mn (spins opposed in none of the Mn–Mn pairs at 2.82 Å, all of the Mn–Pu pairs at 3.74 Å, all at 5.97 Å and none of the Ce–Pu pairs at 3.71 Å) (0.5 μB on Ce)", "energy_meV_per_magnetic_atom": 7.0}, {"order": "Ce and Mn opposed to Pu (spins opposed in none of the Mn–Mn pairs at 2.82 Å, all of the Mn–Pu pairs at 3.74 Å, all at 5.97 Å and all of the Ce–Pu pairs at 3.71 Å) (0.5 μB on Ce)", "energy_meV_per_magnetic_atom": 16.1}]}, "ground_state": {"method": "r²SCAN", "program": "dft", "energy_above_hull_meV_per_atom": 0}, "notes_on_the_results": {"notes": ["By their coarse meshes of k-points, the list's energies can be several meV off.", "The runs in the list of orders had another structure, spin state or filling of the orbitals than the ground state, so their energies don't measure the coupling of its spins.", "The polarisation is averaged over about 0.1 eV, and is negative since it favours the minority spin.", "Pu and Mn spins are opposed in all of the Mn–Mn pairs at 2.86 Å and in half of the Mn–Pu pairs at 3.82 Å.", "This is the lowest state found from 12 collinear starts. The list's distances and energies, per Ce or Pu or Mn atom, are from rougher runs with fewer k-points, on the structure relaxed from parallel spins. With the two compared states relaxed and with the full k-points, this state lies 205 meV per Ce or Pu or Mn atom below parallel spins. The order that is lowest in the list ends 11.3 meV per Ce or Pu or Mn atom above this one. The list leaves out further states, from −107 up.", "In its magnetic order, a distortion shifts atoms by up to 0.01 Å, which is averaged out in the structure that is given.", "The minority spin has a gap of 0.26 eV, with the Fermi level within 0.05 eV of its lower edge. Spin–orbit coupling, which is left out, splits the 5f bands of plutonium, and DFT can miss strong correlation in them, so the real states at the Fermi level may be quite different.", "Its bands and formation energy have no values with spin–orbit coupling, since the run with it ended with other moments than the run without, which may or may not be the coupling's doing.", "The sizes of their spin moments in μB with the coupling, and in brackets without it, are: Ce 0.83 (0.87), Pu 4.17 (4.34), Mn 3.83 (3.83), net 5.82 (4.05) per formula unit.", "Its orders lie further apart than couplings of spins could put them, mostly by their fillings of the 5f orbitals, so the order is in doubt."]}}